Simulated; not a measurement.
{"formula": "BaCa2P2", "space_group": "P-3m1", "property": "electronic permittivity and Born charges", "method": {"name": "HSE06 perturbation theory, with the ions held, on the structure from r²SCAN+rVV10", "program": "dft", "known_error": "In our tests of HSE06 on 19 crystals without moments, the electronic permittivity was typically 2% from the measured one, and at worst 35% too low."}, "notes": ["The indices and the reflectance, at normal incidence, hold well below the gap and above the vibrations, and the polarisability is by Clausius and Mossotti's relation. A single permittivity is a mean over directions, and the single index and the reflectance follow from the mean electronic permittivity. The principal indices are listed lowest first, and the birefringence is their spread.", "Tensors have x along a and y in the plane of a and b, and a Born tensor is that of the atom at its site's listed position, with a row for each direction of the field.", "The structure's stability wasn't tested in HSE06.", "The remaining notes are on the crystal's structure and ground state.", "The gap in r²SCAN+rVV10 is typically 20 to 30% too narrow, by our tests."], "values": {"electronic_permittivity": 5.93, "refractive_index": 2.43, "principal_refractive_indices": [2.418, 2.418, 2.469], "birefringence": 0.051, "reflectance_below_the_gap": 0.174, "electronic_polarisability_Å3_per_formula_unit": 22.7, "electronic_permittivity_tensor": [[5.85, 0, 0], [0, 5.85, 0], [0, 0, 6.09]], "born_charges_e": [{"site": "Ba", "mean": 2.49, "tensor": [[2.52, 0, 0], [0, 2.52, 0], [0, 0, 2.43]]}, {"site": "Ca", "mean": 1.86, "tensor": [[1.83, 0, 0], [0, 1.83, 0], [0, 0, 1.91]]}, {"site": "P", "mean": -3.1, "tensor": [[-3.09, 0, 0], [0, -3.09, 0], [0, 0, -3.13]]}]}, "structure": {"cell": {"a": 4.752, "c": 7.807}, "sites": [["Ba", "1a", 0, 0, 0], ["Ca", "2d", "1/3", "2/3", 0.3622], ["P", "2d", "1/3", "2/3", 0.7418]], "relaxed_in": "r²SCAN+rVV10", "starting_structure": "a calculated one, made by putting other elements into a structure from the Materials Project or the Crystallography Open Database and relaxing it with the learned potential PET-OMat"}, "ground_state": {"method": "r²SCAN+rVV10", "program": "dft", "energy_above_hull_meV_per_atom": 0, "magnetic_order": "none"}, "run_times": {"this_property": ["HSE06 single point (5 atoms, 36 k-points): 7 s on 16 vCPUs (AMD EPYC).", "HSE06 DFPT permittivity and Born charges with their ground state (5 atoms, 36 k-points, further k-points of its own for the field's response): 47 s on 16 vCPUs (AMD EPYC).", "Together these used 14 vCPU-minutes."]}}